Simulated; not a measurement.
{"material": "Fd-3m ScNi₂(111) on P-3m1 Sc₂C(0001)", "family": "joints between two conductors", "design": {"substrate": "Sc2C", "film": "ScNi2", "fit": 1}, "method": "One abrupt interface between two stoichiometric slabs in vacuum, at 0 K, with the film strained to the substrate. Each crystal was relaxed beforehand in r²SCAN+rVV10 in VASP. The learned potential PET-MAD ranked its faces and endings, and with D3 chose the arrangement, and but for a ferromagnet set the film's thinning and inner displacements and each slab's far face, which DFT holds as they are. r²SCAN+rVV10 in our DFT code (PAW, 480 eV, dipole correction) relaxed up to 6 Å on each side of the interface, and the same atoms of each slab alone, for up to three pairs of endings. The values are those of the pair with the highest work of separation less what its two cuts cost in the potential.", "check_against_measurements": {"summary": "The works were compared with published values for 30 pairs. The 6 pairs of solid elements, whose values rest on estimated surface energies, were 0.27 J/m² off (root mean square), but the 24 of a metal on a carbide, nitride or boride, mostly measured as liquid drops and then raised by 28% (the median by which the solid metals' calculated surface energies exceed their liquids' measured surface tensions), were 1.3 J/m² too high on average, and their differences hardly beat predicting none (1.15 against 1.26 J/m²). The work functions of 41 faces, nearly all of elements, were 0.31 eV off, and 0.11 eV too low on average. Works between other compounds, and the distance, are unchecked. About a fifth of the library was added after this comparison: most of its magnets, ordered alloys and semimetals, every crystal of over 24 atoms, and those with Pr, Nd or a noble gas.", "properties": {"work of separation": {"bar": "missed, with an error in a change of 1.18 J/m², against a bar of 0.45 and 1.44 for predicting no change", "least_change_taken_as_resolved": "1.45 J/m²"}, "contact potential": {"bar": "missed, with an error in a change of 0.41 eV, against a bar of 0.30 and 0.82 for predicting no change", "least_change_taken_as_resolved": "0.45 eV"}}}, "known_limit": "Where a line on other endings gives only their values, their warnings weren't printed. Such an ending may have a field, charge in its bands, next to no gap or rearranged atoms, as about half of those in a test of junctions did.", "warnings": ["Nothing tests whether the two crystals would react, or whether this interface could be grown. Other faces, endings or oxygen contents can give very different values."], "substrate": {"formula": "Sc2C", "space_group": "P-3m1", "lattice_lengths_A": [3.322, 3.322, 5.645], "face": "(0001)", "cells_in_the_ending": 1, "outer_planes_before_relaxing": "Sc, C at 1.2 Å, Sc at 2.5 Å", "bare_work_function_eV": 4.22}, "film": {"formula": "ScNi2", "space_group": "Fd-3m", "lattice_lengths_A": [6.838, 6.838, 6.838], "face": "(111)", "cells_in_the_ending": 1, "outer_planes_before_relaxing": "Ni₃, Sc at 1.5 Å, Ni at 2.0 Å, Sc at 2.5 Å", "bare_work_function_eV": 4.72}, "fit": "4 cells of ScNi₂(111) on 9 of Sc₂C(0001), with [1-10] along [11-20], in 86.0 Å² and 153 atoms; the film is strained by +3.1% and +3.1% in the plane and −2.0% along its normal", "values": {"work_of_separation_J_per_m2": 3.65, "shortest_distance_across_A": 2.47, "contact_potential_eV": 0.5}, "standard_errors": {}, "definitions": {"work_of_separation_J_per_m2": "The energy to part the interface into two relaxed slabs, with the film still strained.", "shortest_distance_across_A": "The shortest distance between an atom of the substrate and one of the film.", "contact_potential_eV": "The film's work function less the substrate's, on the bare faces that join."}, "search": ["the learned potential PET-MAD, with D3's dispersion, relaxed 48 placings of 3 pairs of endings, and has a work of separation of 3.84 J/m² for this one", "Sc₂C ends, before relaxing and in one cell of its face, in Sc, C at 1.2 Å, Sc at 2.5 Å", "ScNi₂ ends, before relaxing and in one cell of its face, in Ni₃, Sc at 1.5 Å, Ni at 2.0 Å, Sc at 2.5 Å"], "other_endings": ["in the same DFT with ScNi₂ ending in Sc, Ni at 0.5 Å, Sc at 1.0 Å, Ni₃ at 2.5 Å, which ranks 1.01 J/m² behind: contact potential −0.44 eV and work of separation 2.65 J/m²"], "bonding": "shortest distance across 2.47 Å (Ni–Sc, the film's atom first); contacts within 1.17 times their covalent radii and 0.7 Å of both atoms' shortest: Ni–Sc 31.4 per nm² at 2.47–3.18 Å, Sc–Sc 1.2 per nm² at 3.36 Å", "structure": {"cell_A": [[9.967, 0.0, 0.0], [-4.983, 8.631, 0.0], [0.0, 0.0, 40.32]], "symbols": "Sc C Sc Sc C Sc Sc C Sc Sc C Sc Sc C Sc Sc C Sc Sc C Sc Sc C Sc Sc C Sc Sc C Sc Sc C Sc Sc C Sc Sc C Sc Sc C Sc Sc C Sc Sc C Sc Sc C Sc Sc C Sc Sc C Sc Sc C Sc Sc C Sc Sc C Sc Sc C Sc Sc C Sc Sc C Sc Sc C Sc Sc C Sc Sc Ni Sc Ni Ni Ni Sc Ni Sc Ni Ni Ni Sc Ni Sc Ni Ni Ni Sc Ni Sc Ni Ni Ni Sc Ni Sc Ni Ni Ni Sc Ni Sc Ni Ni Ni Sc Ni Sc Ni Ni Ni Sc Ni Sc Ni Ni Ni Sc Ni Sc Ni Ni Ni Sc Ni Sc Ni Ni Ni Sc Ni Sc Ni Ni Ni Sc Ni Sc Ni Ni Ni", "substrate_atoms": 81, "positions_from_the_learned_potential_A": [[1.68, 0.95, 7.32], [-4.97, 8.62, 8.49], [0.02, 1.91, 9.76], [1.66, 0.96, 12.78], [0.0, 0.0, 14.01], [-0.0, 1.92, 15.25], [1.65, 0.98, 18.37], [9.96, 0.01, 19.55], [-0.01, 1.94, 20.8], [0.02, 3.83, 7.32], [-1.65, 2.87, 8.49], [-1.65, 4.79, 9.76], [-0.0, 3.84, 12.78], [-1.66, 2.88, 14.01], [-1.66, 4.8, 15.25], [-0.01, 3.85, 18.37], [8.29, 2.9, 19.55], [-1.65, 4.81, 20.85], [-1.65, 6.71, 7.32], [-3.31, 5.75, 8.49], [-3.31, 7.67, 9.76], [-1.66, 6.71, 12.78], [-3.32, 5.75, 14.01], [-3.32, 7.67, 15.25], [-1.69, 6.72, 18.39], [6.62, 5.77, 19.63], [-3.32, 7.7, 20.85], [5.0, 0.95, 7.32], [-1.65, 8.62, 8.49], [3.34, 1.91, 9.76], [4.98, 0.96, 12.78], [3.32, 0.0, 14.01], [3.32, 1.92, 15.25], [4.97, 1.01, 18.39], [3.3, 0.03, 19.54], [3.31, 1.91, 20.85], [3.34, 3.83, 7.32], [1.67, 2.87, 8.49], [1.68, 4.79, 9.76], [3.32, 3.84, 12.78], [1.66, 2.88, 14.01], [1.66, 4.8, 15.25], [3.34, 3.87, 18.43], [1.66, 2.9, 19.55], [1.63, 4.81, 20.85], [1.68, 6.71, 7.32], [0.01, 5.75, 8.49], [0.02, 7.67, 9.76], [1.66, 6.71, 12.78], [-0.0, 5.75, 14.01], [-0.0, 7.67, 15.25], [1.68, 6.72, 18.39], [-0.01, 5.76, 19.55], [-0.01, 7.69, 20.78], [8.32, 0.95, 7.32], [1.67, 8.62, 8.49], [6.66, 1.91, 9.76], [8.31, 0.96, 12.78], [6.64, 0.0, 14.01], [6.64, 1.92, 15.25], [8.3, 0.98, 18.37], [6.65, 0.02, 19.54], [6.64, 1.92, 20.85], [6.66, 3.83, 7.32], [5.0, 2.87, 8.49], [5.0, 4.79, 9.76], [6.64, 3.84, 12.78], [4.98, 2.88, 14.01], [4.98, 4.8, 15.25], [6.61, 3.87, 18.43], [4.97, 2.91, 19.64], [4.97, 4.81, 21.02], [5.0, 6.71, 7.32], [3.34, 5.75, 8.49], [3.34, 7.67, 9.76], [4.98, 6.71, 12.78], [3.32, 5.75, 14.01], [3.32, 7.67, 15.25], [4.97, 6.7, 18.43], [3.32, 5.77, 19.64], [3.3, 7.7, 20.85], [4.97, 4.84, 33.0], [7.46, 3.41, 32.59], [4.98, 1.97, 32.02], [-1.26, 4.13, 30.67], [7.46, 1.97, 30.67], [6.21, 4.13, 30.67], [4.97, 1.97, 29.11], [4.97, 4.85, 28.73], [7.47, 3.41, 28.27], [3.71, 1.25, 26.82], [4.98, 3.41, 26.81], [6.23, 1.24, 26.81], [7.53, 3.37, 25.35], [4.97, 1.92, 24.93], [4.97, 4.85, 24.41], [6.19, 2.79, 23.13], [-2.61, 4.83, 23.14], [-1.3, 2.72, 22.98], [-0.01, 4.84, 33.0], [2.48, 3.41, 32.59], [-0.01, 1.97, 32.02], [3.72, 4.13, 30.67], [2.48, 1.97, 30.67], [1.23, 4.13, 30.67], [-0.01, 1.97, 29.11], [-0.01, 4.85, 28.73], [2.48, 3.41, 28.27], [8.7, 1.25, 26.79], [-0.01, 3.42, 26.79], [1.24, 1.25, 26.79], [2.42, 3.37, 25.35], [-0.01, 1.97, 24.85], [-0.01, 4.86, 24.05], [1.29, 2.72, 22.99], [2.59, 4.83, 23.14], [3.76, 2.8, 23.13], [7.47, 0.53, 33.0], [4.97, 7.72, 32.59], [2.49, 6.29, 32.02], [-3.75, 8.44, 30.67], [4.97, 6.28, 30.67], [3.72, 8.44, 30.67], [2.48, 6.29, 29.11], [7.46, 0.53, 28.73], [4.97, 7.73, 28.27], [1.22, 5.57, 26.82], [2.48, 7.74, 26.82], [3.73, 5.57, 26.81], [4.98, 7.8, 25.36], [2.43, 6.32, 24.94], [7.46, 0.53, 24.05], [3.8, 6.92, 23.14], [-0.0, 0.46, 22.99], [-3.82, 6.92, 23.15], [2.48, 0.53, 33.0], [-0.01, 7.72, 32.59], [-2.5, 6.29, 32.02], [1.23, 8.44, 30.67], [-0.01, 6.28, 30.67], [-1.26, 8.44, 30.67], [-2.5, 6.29, 29.11], [2.48, 0.53, 28.73], [-0.01, 7.73, 28.27], [6.22, 5.57, 26.82], [-2.49, 7.74, 26.81], [-1.24, 5.56, 26.82], [-0.01, 7.73, 25.3], [-2.45, 6.31, 24.94], [2.5, 0.53, 24.06], [-1.28, 6.99, 23.0], [4.97, 0.57, 22.99], [1.27, 6.99, 23.0]], "relaxed_positions_A": [[1.68, 0.95, 7.32], [-4.97, 8.62, 8.49], [0.02, 1.91, 9.76], [1.66, 0.96, 12.78], [0.0, 0.0, 14.01], [0.0, 1.92, 15.25], [1.65, 0.98, 18.44], [9.96, 0.02, 19.64], [-0.01, 1.94, 20.88], [0.02, 3.83, 7.32], [-1.65, 2.87, 8.49], [-1.65, 4.79, 9.76], [0.0, 3.84, 12.78], [-1.66, 2.88, 14.01], [-1.66, 4.8, 15.25], [-0.01, 3.85, 18.44], [8.3, 2.9, 19.64], [-1.65, 4.82, 20.92], [-1.65, 6.71, 7.32], [-3.31, 5.75, 8.49], [-3.31, 7.67, 9.76], [-1.66, 6.71, 12.78], [-3.32, 5.75, 14.01], [-3.32, 7.67, 15.25], [-1.69, 6.72, 18.45], [6.63, 5.77, 19.71], [-3.32, 7.7, 20.92], [5.0, 0.95, 7.32], [-1.65, 8.62, 8.49], [3.34, 1.91, 9.76], [4.98, 0.96, 12.78], [3.32, 0.0, 14.01], [3.32, 1.92, 15.25], [4.98, 1.0, 18.45], [3.31, 0.03, 19.63], [3.32, 1.92, 20.92], [3.34, 3.83, 7.32], [1.67, 2.87, 8.49], [1.68, 4.79, 9.76], [3.32, 3.84, 12.78], [1.66, 2.88, 14.01], [1.66, 4.8, 15.25], [3.34, 3.87, 18.5], [1.66, 2.9, 19.64], [1.64, 4.82, 20.92], [1.68, 6.71, 7.32], [0.01, 5.75, 8.49], [0.02, 7.67, 9.76], [1.66, 6.71, 12.78], [0.0, 5.75, 14.01], [0.0, 7.67, 15.25], [1.67, 6.72, 18.45], [-0.01, 5.76, 19.62], [-0.01, 7.69, 20.87], [8.32, 0.95, 7.32], [1.67, 8.62, 8.49], [6.66, 1.91, 9.76], [8.31, 0.96, 12.78], [6.64, 0.0, 14.01], [6.64, 1.92, 15.25], [8.3, 0.98, 18.44], [6.65, 0.02, 19.62], [6.64, 1.92, 20.92], [6.66, 3.83, 7.32], [5.0, 2.87, 8.49], [5.0, 4.79, 9.76], [6.64, 3.84, 12.78], [4.98, 2.88, 14.01], [4.98, 4.8, 15.25], [6.61, 3.87, 18.5], [4.98, 2.91, 19.71], [4.98, 4.81, 21.1], [5.0, 6.71, 7.32], [3.34, 5.75, 8.49], [3.34, 7.67, 9.76], [4.98, 6.71, 12.78], [3.32, 5.75, 14.01], [3.32, 7.67, 15.25], [4.98, 6.71, 18.5], [3.32, 5.77, 19.71], [3.3, 7.7, 20.92], [4.98, 4.84, 33.07], [7.47, 3.41, 32.66], [4.98, 1.97, 32.09], [-1.26, 4.13, 30.74], [7.46, 1.97, 30.74], [6.21, 4.13, 30.74], [4.98, 1.97, 29.18], [4.97, 4.85, 28.8], [7.47, 3.41, 28.34], [3.72, 1.25, 26.87], [4.98, 3.41, 26.88], [6.24, 1.24, 26.87], [7.53, 3.37, 25.43], [4.98, 1.92, 25.0], [4.98, 4.85, 24.46], [6.18, 2.79, 23.2], [-2.61, 4.83, 23.21], [-1.32, 2.73, 23.05], [-0.01, 4.84, 33.07], [2.48, 3.41, 32.66], [-0.0, 1.97, 32.09], [3.73, 4.13, 30.74], [2.48, 1.97, 30.74], [1.23, 4.13, 30.74], [-0.01, 1.97, 29.18], [-0.01, 4.85, 28.8], [2.48, 3.41, 28.34], [8.71, 1.25, 26.85], [-0.01, 3.42, 26.85], [1.25, 1.25, 26.85], [2.42, 3.37, 25.43], [-0.01, 1.97, 24.89], [-0.0, 4.86, 24.11], [1.31, 2.73, 23.06], [2.6, 4.84, 23.21], [3.77, 2.8, 23.2], [7.47, 0.53, 33.07], [4.98, 7.72, 32.66], [2.49, 6.29, 32.09], [-3.75, 8.44, 30.74], [4.97, 6.28, 30.74], [3.72, 8.45, 30.74], [2.48, 6.29, 29.18], [7.46, 0.53, 28.8], [4.98, 7.73, 28.34], [1.22, 5.56, 26.88], [2.48, 7.74, 26.88], [3.73, 5.57, 26.88], [4.98, 7.8, 25.44], [2.44, 6.32, 25.0], [7.46, 0.53, 24.11], [3.8, 6.92, 23.21], [-0.0, 0.45, 23.06], [-3.81, 6.92, 23.22], [2.48, 0.53, 33.07], [-0.01, 7.72, 32.66], [-2.5, 6.29, 32.09], [1.24, 8.44, 30.74], [-0.01, 6.28, 30.74], [-1.26, 8.45, 30.74], [-2.5, 6.29, 29.18], [2.48, 0.53, 28.8], [-0.01, 7.73, 28.34], [6.22, 5.57, 26.88], [-2.5, 7.74, 26.87], [-1.24, 5.56, 26.88], [-0.01, 7.73, 25.38], [-2.45, 6.31, 25.0], [2.5, 0.53, 24.11], [-1.28, 6.99, 23.07], [4.98, 0.57, 23.06], [1.27, 6.99, 23.07]], "largest_force_eV_per_A": 0.076}, "run_times": ["structure search with the learned potential PET-MAD and D3 (153 atoms): 244 s on 16 vCPUs (AMD EPYC).", "r²SCAN+rVV10 relaxation of a slab in our DFT code, 4 runs (72 to 153 atoms): 61 to 429 s each on 16 vCPUs (AMD EPYC, Intel Xeon).", "r²SCAN+rVV10 single point of a slab in our DFT code, 4 runs (72 to 153 atoms): 135 to 587 s each on 16 vCPUs (AMD EPYC, Intel Xeon).", "r²SCAN+rVV10 relaxation of a slab in our DFT code (81 atoms): 287 s on 16 vCPUs (AMD EPYC).", "r²SCAN+rVV10 single point of a slab in our DFT code (81 atoms): 244 s on 16 vCPUs (AMD EPYC)."]}